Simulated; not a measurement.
{"formula": "Na2Te", "space_group": "Fm-3m", "property": "lattice thermal conductivity", "of": {"temperature_K": 600}, "method": {"name": "the phonons' Boltzmann equation with three-phonon, four-phonon and isotope scattering, and wave-like tunnelling between branches, on forces from r²SCAN+rVV10", "program": "The DFT code, phono3py 4.13 and FourPhonon 1.3, with our own scripts for the force constants", "known_error": "In our tests near 300 K, some in PBEsol, crystals that were too anharmonic for this method or had imaginary modes came out at 0.3 to 4 times the measured value."}, "notes": ["Wavevectors q are in the reciprocal axes of the conventional cell.", "The values leave out spin–orbit coupling.", "The remaining notes are on the crystal's structure and ground state.", "The gap in r²SCAN+rVV10 is typically 20 to 30% too narrow, by our tests.", "With spin–orbit coupling a gap in r²SCAN+rVV10 is usually too narrow, so it needn't be nearer the real one than the gap without."], "caution": "Some of these results are doubtful; see the notes after them.", "values": {"conductivity_W_per_m_K": null}, "structure": {"cell": {"a": 7.24}, "sites": [["Na", "8c", 0.25, 0.25, 0.25], ["Te", "4a", 0, 0, 0]], "relaxed_in": "r²SCAN+rVV10", "starting_structure": "a measured one from the Crystallography Open Database"}, "ground_state": {"method": "r²SCAN+rVV10", "program": "dft", "energy_above_hull_meV_per_atom": 0, "magnetic_order": "none"}, "notes_on_the_results": {"notes": ["The conductivity isn't settled, since in displacements as large as thermal motion's at 600 K the cubic forces are 40.8% of the harmonic ones, and we trust force constants of the lattice at rest only up to 30%. Its phonons' widths are on average 5.1% of their frequencies. The fitted force constants give no imaginary phonon.", "The solution itself came to 2.00 W/(m K), as a mean over directions. That and the figures below may be far off, and count as no values. In our tests, crystals that were too anharmonic mostly came out at 0.4 to 0.9 times their measured conductivities, but CuI at 4 times. The force constants were fitted to the forces in 70 randomly displaced supercells, with Born charges found by perturbation theory with r²SCAN.", "The heat capacity is 1.30 MJ/(m³ K). In displacements as large as classical thermal motion's, the cubic forces are 41% of the harmonic ones. The strongest bonds set that figure, which says little of a loosely held atom. Over all the modes, most of which carry little heat, the phonons' widths are on average 5.1% of their frequencies, and would be 3.0% without four-phonon scattering. Four-phonon collisions make 19% of the scattering of those that carry the heat.", "Half of the heat is carried by phonons below 39 cm⁻¹, and nine tenths below 127, in a spectrum that reaches 206 and whose widest gap runs from 96 to 113. Half is carried by free paths of over 16 nm, in modes that hold 1.6% of the heat capacity. Half is carried by phonons that are faster than 1.9 km/s, and half by those that live longer than 8.2 ps. These medians follow whichever modes still carry the heat, so more scattering can raise them.", "By frequency, in steps of 20 cm⁻¹ from zero, the shares of the heat are 29, 22, 24, 12, 2, 0, 4 and 5%, with 2% above 160. By branch, counted from the lowest at each wavevector, the first 6 carry 31, 27, 30, 2, 2 and 4%, and the other 3 together 4%.", "These are the 8 modes with the largest shares of the heat on this mesh of 4,913 wavevectors, each with its number of equivalent wavevectors, its frequency, speed and lifetime, and their joint share: branch 3 at q = (2/17, 0, 0), ×6, 19 cm⁻¹, 3.4 km/s, 90 ps, 4.9%; branch 3 at q = (1/17, 1/17, 1/17), ×8, 17 cm⁻¹, 3.5 km/s, 54 ps, 4.6%; branch 1 at q = (1/17, 1/17, 1/17), ×8, 9 cm⁻¹, 1.9 km/s, 170 ps, 4.2%; branch 2 at q = (1/17, 1/17, 1/17), ×8, 9 cm⁻¹, 1.9 km/s, 170 ps, 4.2%; branch 1 at q = (2/17, 2/17, 0), ×12, 15 cm⁻¹, 1.9 km/s, 92 ps, 2.5%; branch 3 at q = (3/17, 1/17, 1/17), ×24, 31 cm⁻¹, 3.3 km/s, 16 ps, 2.5%; branch 3 at q = (2/17, 2/17, 0), ×12, 27 cm⁻¹, 3.4 km/s, 20 ps, 1.9%; branch 1 at q = (3/17, 1/17, 1/17), ×24, 18 cm⁻¹, 2.0 km/s, 33 ps, 1.8%. The modes nearest Γ also stand for the longer waves that the mesh misses, so their shares, and those of the lowest frequencies, depend on the mesh. The four-phonon rates are sampled at random, so the lifetime and share of a mode that is scattered mostly that way can be far off.", "It would be 29% higher without four-phonon scattering, the same with one isotope of each element, and 1% lower by relaxation times, which treat every collision as resisting the flow. Tunnelling between modes gives 5% of it, or 0.10 W/(m K), which is left out of the shares of the heat above. Our own correction for the longest sound waves, which phono3py's mesh samples poorly, gives 10% of the conductivity. In grains of 100 nm, whose walls scatter every phonon, it is 1.45 W/(m K), or 72% as much. That includes 0.10 W/(m K) of tunnelling, which was calculated again with the walls' scattering added to the modes' widths. Of the heat in those grains, tunnelling aside, half is carried below 50 cm⁻¹ and nine tenths below 138, and the lowest three branches carry 84%. Tunnelling isn't calculated again for the mean values without four-phonon scattering and with one isotope of each element, but is held at 0.10 W/(m K).", "By the fitted force constants, the lowest optical mode at Γ is 145 cm⁻¹, with 74% of its kinetic energy on Na and 26% on Te; and the lowest mode of the waves that double the cell, at L, is 48 cm⁻¹, moving the atoms mostly across the wavevector, with 83% of its kinetic energy on Te and 17% on Na. A mode can be low because its atoms are heavy, so these shares needn't show which atom is held most loosely.", "At 600 K its phonons are strongly damped. Heat then also shifts their frequencies, which is left out, and can change the value by a third or more.", "A separate calculation of its harmonic spectrum, by frozen waves, found no imaginary mode at its own wavevectors.", "The remaining notes are on the crystal's structure and ground state.", "Learned potentials relaxed some other structures of this formula and put them higher, and DFT didn't calculate them, so one may still be lower."]}, "run_times": {"this_property": ["Drawing of randomly displaced supercells: 1 s on 4 vCPUs (AMD EPYC).", "r²SCAN+rVV10 single point, 50 runs: from 5 s (30 atoms, 2×2×2 k-mesh) to 22 s (30 atoms, 30 k-points) on 16 vCPUs (AMD EPYC), summing to 7.6 min.", "r²SCAN+rVV10 single point, 24 runs: from 9 s (18 atoms, 2×2×2 k-mesh) to 20 s (21 atoms, 12 k-points) on 4 vCPUs (AMD EPYC), summing to 6.0 min.", "r²SCAN DFPT permittivity and Born charges with their ground state (3 atoms, 6×6×6 k-mesh, further k-points of its own for the field's response): 15 s on 4 vCPUs (AMD EPYC).", "phono3py and FourPhonon, phonon Boltzmann transport with three-phonon scattering and randomly sampled four-phonon processes, after a fit of force constants to given forces (3 atoms, 4,913 three-phonon q-points): 84 s on 16 vCPUs (AMD EPYC).", "Together these used 2.8 vCPU-hours."]}}